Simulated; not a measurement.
{"film": "borosilicate glass with four B to 15 Si", "guest": "Rb", "charge": "+1", "method": "Plane-wave PAW DFT in our DFT code, at Γ, in fixed periodic cells with one added atom of the guest. Many starts were proposed by a learned potential, and r²SCAN found every structure here, with a cutoff of 330 eV, coarse grids and a held total spin. Energies are single points at those structures, with a free spin and the program's search for lower electronic states, in r²SCAN, r²SCAN+rVV10 and PBEsol at 570 eV, and in HSE06 and DD-PBE0 at 510 eV. (The cutoffs are smooth, and the program's warnings quote their upper ends, 10% higher.) Another method may prefer another site, spin or path than r²SCAN's. DD-PBE0 is PBE0 with 1/ε∞ of exact exchange, here 0.47. A full shell with a wide gap was tested for a magnetic state only in r²SCAN. There is no spin–orbit coupling, and no thermal or zero-point term. A cell's highest filled and lowest empty Kohn–Sham levels are given where they lie at the guest, shifted for its images, which can put them outside the gap.", "cells": "The film is modelled by 5 periodic cells, with no surface, which were chosen from 12 for a low energy and a wide gap. Each was built from chosen groups, with no dangling bond, by Wooten, Winer and Weaire's bond switching on our own rough springs, at a chosen 2.12 g/cm³, so its chemistry is assumed, and a deposited film has more defects. The learned potential PET-MAD-S 1.6 then relaxed each, with or without a brief anneal, and kept whichever of 40 or more local disturbances lowered it, and r²SCAN+rVV10 relaxed it to zero stress. This record uses 2 of them.", "check_against_measurements": "This film and charge haven't been checked. In the method's main check, which it missed, singly charged ions' barriers in SiO₂ and As₂Se₃ were about a quarter too low. Six looser comparisons were from 56% too low to 31% too high, and four disputed or doubtful measurements were missed by factors of 2 to 9.", "known_errors": "Cells' barriers scatter by a median 21% of their mean. A missed chain leaves a barrier too high, and a missed site too low. Searched twice as hard from another seed, 11 barriers under 2.8 eV moved by a mean of 7% (37% at worst). Higher ones are usually too high: 11 moved by a mean of 12% (39% at worst), mostly downwards. The RPA, at r²SCAN's structures, differed from 113 full shells' barriers by a mean of 4%, and VASP's r²SCAN from 14 barriers by 1%. In cells four times as large, 9 barriers at charge +1 moved by a mean of 1.4%, and 3 other saddles weren't found again. Real films have rarer and deeper traps, and other defects, than a few small cells do.", "film_alone": {"atoms_in_a_cell": {"Si": 30, "B": 8, "O": 72}, "density_g_per_cm3": 2.11, "r²SCAN_permittivity_at_Γ_as_a_median_of_three_cells": {"static": 3.62, "optical": 2.11}, "gap_at_Γ_eV": {"r²SCAN": 6.36, "r²SCAN+rVV10": 6.22, "PBEsol": 5.68, "HSE06": 7.48, "DD-PBE0": 10.54}}, "definitions": "A cell's barrier is the highest top on the lowest chain of hops found that takes the guest from its lowest site to a site at least 10 Å away, and counts from the lowest site. The search, in r²SCAN, pulled the guest from the low sites in many directions, ran elastic bands between some of them, converged the saddles that mattered, and relaxed to both sides of each. The other methods were run only at the first site and r²SCAN's one or two highest tops, so they can miss their own highest. It's that atom's own barrier, with no field and no other defect. The charge is the whole cell's, and the barrier has no correction for its images. The film's strain energy is that of its atoms as they stand, with the guest taken away, over the untouched film. Its lasting change compares the last site with the first, each emptied and relaxed. Two of the film's atoms count as bonded up to 0.33 Å over their covalent radii's sum, unless both are Si, Ge, B or P and they share two or more N, O or C neighbours. A bond is listed as broken or made only if their distance also changes by over 0.5 Å, and a metal's contacts with metals, Si or Ge aren't listed.", "this_charge's_mean_energy_over_the_stablest_at_mid-gap_eV": {"r²SCAN": 0.0, "HSE06": 0.0}, "mean_barrier_eV": {"r²SCAN": 0.9, "r²SCAN+rVV10": 0.88, "PBEsol": 0.8, "HSE06": 0.92, "DD-PBE0": 0.87}, "methods_spread_percent_of_r²SCAN's": 13, "methods_agree_on_the_cells'_order": true, "rates": {"about": "log₁₀ of the rate a second of such a move, from each method's mean barrier, with an assumed prefactor of 10¹³ a second, no field, and the film and the charge unchanged. An error of 0.2 eV is 1.5 powers of ten at 400 °C.", "100 °C": {"r²SCAN": 0.8, "r²SCAN+rVV10": 1.1, "PBEsol": 2.2, "HSE06": 0.6, "DD-PBE0": 1.2, "r²SCAN's_slowest_and_fastest_cells": [-6.9, 8.6]}, "400 °C": {"r²SCAN": 6.3, "r²SCAN+rVV10": 6.4, "PBEsol": 7.0, "HSE06": 6.1, "DD-PBE0": 6.5, "r²SCAN's_slowest_and_fastest_cells": [1.9, 10.6]}}, "by_cell": {"cell 1": {"search": "136 pulls and 2 bands met 10 sites and 5 converged saddles, in 4,333 force calls, until nothing was left to try.", "barrier_eV": {"r²SCAN": 0.32, "r²SCAN+rVV10": 0.32, "PBEsol": 0.3, "HSE06": 0.3, "DD-PBE0": 0.3}, "r²SCAN": {"lowest_site": {"film's_bonds_changed": "none", "neighbours_Å": "O 2.78, O 2.96, O 3.00, O 3.04, O 3.08, O 3.23, O 3.26", "guest's_Bader_charge_e": 0.92, "cell's_moment_μB": 0, "film's_strain_energy_eV": 0.26, "atoms_within_3.6_Å_of_the_guest_xyz": "O 0.73 -2.63 0.50; O -0.88 2.65 0.99; O -2.72 1.24 -0.29; O 2.31 0.95 1.73; O -0.39 1.74 -2.51; O 2.11 1.46 -1.96; O -3.02 -1.24 -0.10; O 2.74 -1.57 1.13; B 2.09 -2.68 0.69; Si -2.16 2.73 -0.01; Si 1.02 1.20 -3.11; O 0.96 -0.40 -3.35"}, "highest_top": {"distance_from_the_lowest_site_Å": 10.6, "film's_bonds_changed_since_then": "none", "neighbours_Å": "O 2.68, O 2.94, O 3.05, O 3.11, O 3.11, O 3.24, O 3.34", "guest's_Bader_charge_e": 0.92, "cell's_moment_μB": 0, "film's_strain_energy_eV": 0.26, "atoms_within_3.6_Å_of_the_guest_xyz": "O -0.09 2.67 -0.23; O 0.27 -2.53 1.47; O 1.17 -2.64 -0.98; O -1.52 -0.29 -2.70; O -1.45 -2.72 -0.43; Si 0.03 -3.21 0.03; O 1.47 2.21 1.86; O -3.24 -0.80 -0.12; Si 0.39 3.24 1.23"}, "hops": [{"top_eV": 0.08, "neighbours_at_the_top_Å": "O 2.75, O 2.87, O 2.95, O 3.02, O 3.06", "next_site_eV": 0.01, "neighbours_there_Å": "O 3.01, O 3.07, O 3.11, O 3.19, O 3.22, O 3.41", "guest_moves_Å": 2.1, "film's_largest_move_Å": 0.2}, {"top_eV": 0.17, "neighbours_at_the_top_Å": "O 3.20, O 3.21", "next_site_eV": 0.02, "neighbours_there_Å": "O 2.95, O 3.11, O 3.14, O 3.23, O 3.25, O 3.29, O 3.31, O 3.41", "guest_moves_Å": 6.1, "film's_largest_move_Å": 0.2, "lesser_sites_passed": 2}, {"top_eV": 0.32, "neighbours_at_the_top_Å": "O 2.68, O 2.94, O 3.05, O 3.11, O 3.11, O 3.24, O 3.34", "next_site_eV": 0.13, "neighbours_there_Å": "O 3.00, O 3.08, O 3.15, O 3.16, O 3.28, O 3.31, O 3.38, O 3.45", "guest_moves_Å": 5.4, "film's_largest_move_Å": 0.2}], "film's_bonds_changed_at_the_end": "none", "lasting_change_in_the_film_eV": 0.0}}, "cell 2": {"search": "105 pulls and 2 bands met 14 sites and 8 converged saddles, in 4,842 force calls, until nothing was left to try.", "barrier_eV": {"r²SCAN": 1.48, "r²SCAN+rVV10": 1.45, "PBEsol": 1.3, "HSE06": 1.53, "DD-PBE0": 1.45}, "r²SCAN": {"lowest_site": {"film's_bonds_changed": "none", "neighbours_Å": "O 2.98, O 3.01, O 3.04, O 3.14, O 3.36, O 3.39", "guest's_Bader_charge_e": 0.93, "cell's_moment_μB": 0, "film's_strain_energy_eV": 0.23, "atoms_within_3.6_Å_of_the_guest_xyz": "O -1.44 0.42 -2.58; O 2.46 0.84 -1.52; O 1.83 -1.93 1.47; O -0.53 3.09 0.05; O -2.58 -2.16 0.08; O 1.25 -3.08 -0.70; O -0.62 2.38 2.50; O -1.94 -2.08 -2.18"}, "highest_top": {"distance_from_the_lowest_site_Å": 2.8, "film's_bonds_changed_since_then": "none", "neighbours_Å": "O 2.63, O 2.69, O 2.73, O 2.87, O 2.90, O 3.01, O 3.19", "guest's_Bader_charge_e": 0.89, "cell's_moment_μB": 0, "film's_strain_energy_eV": 0.82, "atoms_within_3.6_Å_of_the_guest_xyz": "O 1.24 -1.77 -1.50; O -0.24 1.47 2.24; O -2.40 1.03 0.81; O 1.11 0.28 -2.63; O -2.31 0.45 -1.70; B 0.87 -1.05 -2.60; O 1.85 -0.10 2.37; O 2.12 -2.20 0.91; Si -1.86 1.51 2.26; Si -2.82 1.58 -0.66; Si 2.59 -1.99 -0.60; Si 1.26 1.33 2.86"}, "hops": [{"top_eV": 1.48, "neighbours_at_the_top_Å": "O 2.63, O 2.69, O 2.73, O 2.87, O 2.90, O 3.01, O 3.19", "next_site_eV": 0.97, "neighbours_there_Å": "O 2.75, O 2.76, O 2.77, O 2.90, O 2.96, O 2.99, O 3.01, O 3.11, O 3.24", "guest_moves_Å": 4.2, "film's_largest_move_Å": 0.5}, {"top_eV": 1.4, "neighbours_at_the_top_Å": "O 2.68, O 2.73, O 2.80, O 2.81, O 2.82, O 2.96, O 3.15, O 3.26", "next_site_eV": 0.04, "neighbours_there_Å": "O 2.86, O 2.89, O 2.91, O 2.95, O 3.07, O 3.12, O 3.14, O 3.44", "guest_moves_Å": 5.9, "film's_largest_move_Å": 0.5, "lesser_sites_passed": 2}, {"top_eV": 0.42, "neighbours_at_the_top_Å": "O 2.86, O 2.87, O 2.92, O 3.01, O 3.05, O 3.09, O 3.21, O 3.30", "next_site_eV": 0.25, "neighbours_there_Å": "O 2.83, O 2.94, O 2.94, O 2.98, O 3.01", "guest_moves_Å": 3.9, "film's_largest_move_Å": 0.1}, {"top_eV": 0.99, "neighbours_at_the_top_Å": "O 2.76, O 2.79, O 2.80, O 2.81, O 2.82, O 2.83, O 2.95, O 3.24", "next_site_eV": 0.87, "neighbours_there_Å": "O 2.77, O 2.83, O 2.86, O 2.87, O 2.88, O 2.92, O 2.94, O 2.94, O 3.21", "guest_moves_Å": 6.0, "film's_largest_move_Å": 0.4, "lesser_sites_passed": 2}], "film's_bonds_changed_at_the_end": "none", "lasting_change_in_the_film_eV": 0.0}}}, "run_times": ["further relaxations at one charge, in r²SCAN at the searches' cutoff, in our DFT code, 2 runs (111 atoms): 70 to 78 s each on one H100.", "a stretch of the search for hops, in r²SCAN at the searches' cutoff, in our DFT code, 2 runs (111 atoms): 417 to 481 s each on one H100.", "single points in r²SCAN, with the search for lower states, in our DFT code, 5 runs (110 to 111 atoms): 100 to 398 s each on 8 vCPUs (AMD EPYC 9755).", "single points in r²SCAN, then r²SCAN+rVV10, then PBEsol, with the search for lower states, in our DFT code, 6 runs (111 atoms): 83 to 130 s each on 8 vCPUs (AMD EPYC 9755).", "single points in HSE06, then DD-PBE0, with the search for lower states, in our DFT code, 6 runs (111 atoms): 17 to 25 s each on one H100.", "relaxations of the film with the guest taken out, in r²SCAN at the searches' cutoff, in our DFT code, 2 runs (110 atoms): 260 to 293 s each on 4 vCPUs (AMD EPYC 9755)."]}